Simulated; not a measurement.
{"formula": "V2O3", "space_group": "Iba2", "property": "a calculation that gave no result", "of": {"calculation": "a swap", "settings": {"elements": "electronegative"}}, "method": {"name": "a swap, for the crystal as relaxed in r²SCAN+U (U = 1 eV on V)", "program": "dft"}, "notes": ["Those differ slightly, which adds to the error of any difference between the runs, and can by itself fail a check.", "The remaining notes are on the crystal's structure and ground state.", "The crystal's structure is within 0.1 Å of space group Ibca.", "In our tests on oxides, the gap in r²SCAN with a U missed measured ones by 0.5 eV on average, and was about as often too wide as too narrow.", "r²SCAN+U can choose the wrong magnetic order, or give one to a crystal that really has none.", "With a U, an order of the d orbitals can distort a crystal far more than it really does."], "caution": "The crystal's structure or ground state is in some doubt; see the notes after the results.", "structure": {"cell": {"a": 9.404, "b": 9.488, "c": 9.328}, "sites": [["V", "4a", 0, 0, 0], ["V", "4b", 0, 0.5, 0.0611], ["V", "8c", 0.0017, 0.2492, 0.2802], ["V", "8c", 0.2168, 0.2499, 0.0297], ["V", "8c", 0.2489, 0.4688, 0.7807], ["O", "8c", 0.0931, 0.3915, 0.9057], ["O", "8c", 0.0944, 0.1076, 0.154], ["O", "8c", 0.1318, 0.3501, 0.6345], ["O", "8c", 0.1328, 0.1482, 0.4271], ["O", "8c", 0.1401, 0.1211, 0.8761], ["O", "8c", 0.1408, 0.3791, 0.1835]], "relaxed_in": "r²SCAN+U (U = 1 eV on V)", "starting_structure": "a calculated one from the Materials Project"}, "ground_state": {"method": "r²SCAN+U", "program": "dft", "energy_above_hull_meV_per_atom": 0, "magnetic_order": "antiferromagnetic", "kind_of_order_is_decided_in_this_method": false}, "notes_on_the_results": {"notes": ["It was stopped before it finished.", "The remaining notes are on the crystal's structure and ground state.", "The crystal's relaxation began in space group Ia-3 with 40 atoms in the primitive cell, and didn't keep that symmetry.", "The magnetic order is undecided, since the lowest states are too close to rank with confidence."]}, "run_times": {"this_calculation": ["The learned potential PET-OMat, relaxations of a supercell with an antisite pair, 2 runs (120 atoms): 4.6 min (36 defect positions) and 12 min (64 defect positions) on 16 vCPUs.", "r²SCAN+U relaxation in a fixed cell, 37 runs (120 atoms, 9 k-points, spin-polarised): from 6.1 min (3 steps) to 85 min (45 steps) on 16 vCPUs, summing to 25 h.", "r²SCAN+U relaxation in a fixed cell, unconverged, 6 runs (120 atoms, 9 k-points, spin-polarised): from 71 min (62 steps) to 79 min (61 steps) on 16 vCPUs (AMD EPYC), summing to 7.6 h.", "r²SCAN+U relaxation in a fixed cell, with its SCF unconverged, 12 runs (120 atoms, 9 k-points, spin-polarised): from 23 min to 3.3 h (9 steps) on 16 vCPUs (AMD EPYC), summing to 14 h.", "r²SCAN+U single point, 35 runs (spin-polarised): from 27 s (40 atoms, 3×3×3 k-mesh) to 18 min (120 atoms, 9 k-points) on 16 vCPUs, summing to 2.9 h.", "r²SCAN+U relaxation in a fixed cell, unfinished (120 atoms, 9 k-points, spin-polarised): 5.0 h on 16 vCPUs (AMD EPYC).", "r²SCAN+U relaxation in a fixed cell, unfinished (120 atoms, 9 k-points, spin-polarised): 5.0 h on 32 vCPUs (AMD EPYC).", "r²SCAN+U single point, 4 runs (120 atoms, 9 k-points, spin-polarised): 27 to 49 min each on 32 vCPUs (Intel Xeon), summing to 2.5 h.", "r²SCAN+U single point (120 atoms, 9 k-points, spin-polarised): 29 min on 16 vCPUs (AMD EPYC).", "r²SCAN+U relaxation in a fixed cell, unfinished, 4 runs (120 atoms, 9 k-points, spin-polarised): 5.0 h each on 32 vCPUs (AMD EPYC), summing to 20 h.", "r²SCAN+U relaxation in a fixed cell, unfinished, 3 runs (120 atoms, 9 k-points, spin-polarised): 5.0 h each on 16 vCPUs (AMD EPYC), summing to 15 h.", "r²SCAN+U single point, with its SCF unconverged, 3 runs (120 atoms, 9 k-points, spin-polarised): 31 to 32 min each on 16 vCPUs (AMD EPYC), summing to 95 min.", "r²SCAN+U relaxation in a fixed cell, 29 runs (120 atoms, 9 k-points, spin-polarised): from 5.3 min (5 steps) to 57 min (48 steps) on 16 vCPUs (AMD EPYC), summing to 8.8 h.", "r²SCAN+U single point, 30 runs (120 atoms, spin-polarised): from 95 s to 8.6 min (both of those: 9 k-points) on 16 vCPUs (AMD EPYC), summing to 2.1 h.", "r²SCAN+U relaxation in a fixed cell, unconverged, 9 runs (120 atoms, 9 k-points, spin-polarised): from 50 min (60 steps) to 76 min (62 steps) on 16 vCPUs (AMD EPYC), summing to 8.9 h.", "r²SCAN+U relaxation in a fixed cell (120 atoms, 9 k-points, spin-polarised, 16 steps): 3.8 h on 16 vCPUs (AMD EPYC).", "Together these used 2401 vCPU-hours."]}}